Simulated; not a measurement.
{"material": "amorphous SiO₂/largely crystalline HfO₂ with an oxide layer of In", "family": "dipole layers between amorphous silica and largely crystalline hafnia", "design": {"dopant": "In", "codopant": null, "share": 50}, "added_cations_1e14_per_cm2": {"In": 7.26}, "method": "Learned potentials made this structure. NEP89 quenched the two films, and PET-MAD relaxed them, and then, with every mass set to 25 u, melted the middle of the stack at 5000 K, held it at 3200 K for 4.5 ps, cooled it to 1400 K in 9 ps and then to 100 K, and relaxed it. r²SCAN at 500 eV (PAW, Γ point, dipole correction) then relaxed it for up to 12 steps, towards 0.12 eV/Å. Atoms tagged 0 stayed where the potentials put them, and those tagged 2 moved as one body. The undoped stacks' and crystalline oxides' values were calculated beforehand in the DFT code, with the same PAW files. A threshold shift is the vacuum step of a blank, which is the same stack with a layer of HfO₂, less this stack's.", "check_against_measurements": "This method missed its check: for six elements, differences between mean shifts were 0.32 V off, where 0.25 was allowed and predicting no change gives 0.44. That supports a large change's direction, and not its size. The other quantities are unchecked. No measured shift was compared for In.", "limits": "There is no silicon channel, gate metal or fixed charge, and the layer was put at the interface by hand. The potentials have no explicit long-range electrostatics. PET-MAD's energies favour large dipoles more than r²SCAN's do, so it probably exaggerates differences between layers. The slab's free faces can set its gap. The melt's height is fixed by an assumed volume for each oxide, which the added thickness mostly repeats.", "note": "This is one small glass. Its step scatters from glass to glass by 0.6 to 1.2 V, depending on the layer, so only the mean of many is a prediction. A state's shares are as the DFT code divides it among the atoms, and another division would give other shares.", "zero_of_the_shifts": "The blank only adds HfO₂ to HfO₂, which should shift nothing, yet its vacuum step lies 0.26 ± 0.05 V from that of the stack with no layer, for an unknown cause. So the zero of these shifts is unsure by about that much, and those from the blank were mostly more negative than the measured ones. This layer's mean shift is negative from the blank and positive from the stack with no layer, so the calculation doesn't show which way it moves a threshold.", "threshold_shift_of_all_cells_V": {"mean": -0.026, "standard_error": 0.066, "cells": 124, "mean_from_the_stack_with_no_layer": 0.25}, "r2SCAN": {"vacuum_step_hafnia_less_silica_eV": -1.576, "slab_gap_eV": 2.376, "highest_filled_state_shares": {"O": 0.94, "Si": 0.0, "Hf": 0.05, "In": 0.01}, "lowest_empty_state_shares": {"O": 0.51, "Si": 0.02, "Hf": 0.04, "In": 0.43}, "threshold_shift_V": 0.56, "largest_force_left_eV_per_angstrom": 0.077, "dopants": {"In": {"effective_coordination_number": 4.52, "oxygen_bond_angstrom": 2.108, "share_of_its_oxygens_on_Si": 0.38, "share_of_its_oxygens_on_Hf": 0.62}}, "Si_O_Si_bridges": 42, "oxygens_on_one_Si": 12, "O_O_bonds": 0}, "structure_from_the_learned_potentials": {"cell_angstrom": [10.5, 10.5, 29.0], "elements": "O Si O O O Si Si Si Si O O Si O O O O Si O O O O O O Si O Si O O O O O Si O O O O Si O O Si O O Si O Si Si O O O Si Si Si Si O Si Si O Si O O O Si Si O O O O O O O O O O Hf O O O Hf Hf Hf O O O Hf O O O O Hf Hf Hf Hf O Hf Hf O O O O O Hf Hf O O O Hf Hf Hf O O O O O O O Hf O O O O O O O Hf O O Hf Hf Hf O O Hf O O O O Hf O O O O O O Hf O O O O O O O O O In O In In In In In O In O In", "tags": "10011101111111000001100011010111011110101011100001010001110100000111000122221112212121111111212211222121222122221112111221121212211122112211221211111111111111111111", "positions_angstrom": [[1.262, 0.595, 11.133], [4.524, 10.298, 5.81], [1.972, 4.996, 6.356], [3.342, 0.127, 9.703], [2.658, 2.652, 10.096], [5.05, 0.528, 12.415], [3.104, 3.962, 6.926], [0.312, 5.451, 11.452], [5.797, 8.595, 11.085], [1.098, 8.685, 10.012], [9.784, 4.237, 11.83], [1.012, 9.501, 11.426], [3.644, 1.255, 12.094], [7.7, 2.663, 10.161], [4.598, 0.019, 7.448], [3.506, 0.895, 5.147], [0.924, 6.164, 6.821], [7.426, 4.479, 6.203], [9.435, 8.549, 8.52], [0.488, 3.088, 14.961], [6.393, 6.753, 14.951], [1.912, 10.171, 6.752], [0.801, 6.593, 8.39], [9.848, 1.529, 6.154], [0.786, 5.956, 12.922], [5.51, 5.491, 11.368], [3.828, 8.836, 5.586], [6.072, 1.029, 11.224], [4.62, 3.964, 6.259], [4.958, 9.419, 12.205], [1.608, 4.977, 10.55], [0.045, 7.625, 9.381], [3.237, 8.404, 8.105], [8.323, 0.699, 12.228], [5.598, 5.232, 12.964], [0.661, 0.436, 15.341], [2.722, 1.188, 10.747], [7.57, 10.186, 7.403], [6.91, 5.059, 10.672], [2.565, 8.672, 6.63], [9.989, 9.236, 11.89], [9.697, 3.078, 6.561], [7.646, 1.184, 10.789], [3.829, 6.926, 14.15], [5.064, 5.977, 14.313], [2.15, 1.126, 6.03], [9.974, 0.565, 7.467], [9.91, 5.659, 6.437], [6.497, 2.114, 6.79], [2.927, 4.247, 9.958], [7.138, 0.727, 6.22], [8.519, 9.55, 12.402], [8.919, 4.444, 6.909], [8.658, 4.427, 8.528], [4.135, 9.626, 8.733], [7.359, 4.089, 9.461], [5.422, 9.081, 9.575], [0.823, 1.912, 15.984], [6.092, 4.233, 8.405], [8.445, 0.247, 9.712], [2.488, 2.455, 6.926], [8.942, 10.105, 8.286], [6.124, 3.7, 6.862], [1.508, 7.546, 6.147], [8.492, 1.073, 5.375], [4.23, 4.684, 10.816], [5.329, 7.069, 11.152], [10.037, 6.626, 10.575], [3.309, 4.565, 8.391], [6.03, 0.002, 5.274], [0.724, 1.404, 5.297], [5.414, 0.76, 13.998], [3.6, 2.752, 22.035], [5.35, 3.869, 22.316], [0.104, 5.279, 21.835], [5.344, 5.24, 23.785], [3.285, 9.89, 18.016], [7.214, 0.377, 19.709], [7.072, 5.583, 19.729], [7.103, 1.286, 23.426], [7.101, 0.029, 21.844], [8.888, 9.45, 20.194], [1.849, 10.49, 23.798], [9.006, 2.994, 18.437], [7.098, 8.003, 22.027], [5.543, 4.059, 20.157], [5.317, 6.61, 19.965], [5.207, 2.049, 16.552], [0.064, 6.184, 16.371], [3.428, 0.348, 19.824], [0.204, 5.532, 19.744], [5.557, 2.964, 18.409], [3.589, 5.28, 21.835], [9.853, 9.548, 15.791], [8.854, 3.868, 22.319], [8.847, 5.242, 23.786], [9.092, 1.468, 19.837], [7.785, 3.349, 14.886], [8.856, 10.49, 23.796], [5.351, 10.49, 23.799], [5.348, 9.12, 22.326], [3.516, 5.514, 19.699], [3.597, 0.028, 21.842], [8.061, 0.098, 15.88], [0.103, 2.753, 22.037], [3.594, 6.531, 23.42], [1.851, 3.87, 22.323], [0.195, 0.281, 19.664], [0.102, 0.03, 21.838], [0.097, 8.004, 22.03], [5.354, 2.433, 23.846], [1.843, 7.683, 23.85], [8.826, 6.656, 19.932], [10.426, 1.999, 17.367], [5.184, 1.363, 19.548], [3.602, 1.283, 23.426], [9.13, 5.533, 15.19], [1.802, 9.415, 20.188], [0.695, 7.981, 15.43], [1.853, 2.432, 23.853], [5.348, 7.68, 23.848], [6.973, 6.969, 18.132], [7.122, 9.474, 18.361], [7.096, 6.533, 23.415], [7.314, 1.846, 18.238], [7.093, 5.279, 21.831], [5.336, 8.175, 18.489], [8.849, 9.121, 22.322], [0.103, 1.281, 23.426], [1.801, 4.244, 20.186], [2.494, 2.005, 16.242], [8.745, 8.154, 18.56], [7.105, 2.754, 22.032], [8.844, 7.682, 23.847], [7.18, 4.322, 17.942], [1.889, 6.683, 19.941], [1.846, 9.121, 22.323], [3.596, 8.003, 22.036], [5.205, 9.364, 20.141], [3.895, 4.148, 18.156], [1.847, 5.241, 23.797], [8.852, 2.433, 23.853], [0.158, 7.142, 18.2], [0.096, 6.534, 23.42], [8.499, 9.048, 13.947], [10.324, 9.681, 17.915], [8.85, 4.107, 20.152], [1.815, 1.419, 19.612], [2.03, 8.998, 12.538], [7.37, 8.792, 11.505], [5.224, 9.165, 16.423], [1.802, 5.477, 15.976], [4.961, 4.764, 15.435], [1.915, 7.414, 13.774], [8.739, 7.932, 16.501], [4.007, 0.368, 16.27], [6.853, 1.612, 15.251], [3.168, 4.03, 16.221], [7.225, 5.104, 15.957], [6.974, 8.718, 15.433], [10.109, 4.707, 17.91], [1.946, 8.205, 18.443], [3.666, 7.069, 18.118], [9.57, 3.995, 13.816]]}, "structure_after_r2SCAN": {"cell_angstrom": [10.5, 10.5, 29.0], "elements": "O Si O O O Si Si Si Si O O Si O O O O Si O O O O O O Si O Si O O O O O Si O O O O Si O O Si O O Si O Si Si O O O Si Si Si Si O Si Si O Si O O O Si Si O O O O O O O O O O Hf O O O Hf Hf Hf O O O Hf O O O O Hf Hf Hf Hf O Hf Hf O O O O O Hf Hf O O O Hf Hf Hf O O O O O O O Hf O O O O O O O Hf O O Hf Hf Hf O O Hf O O O O Hf O O O O O O Hf O O O O O O O O O In O In In In In In O In O In", "tags": "10011101111111000001100011010111011110101011100001010001110100000111000122221112212121111111212211222121222122221112111221121212211122112211221211111111111111111111", "positions_angstrom": [[1.227, 0.622, 11.046], [4.524, 10.298, 5.81], [1.972, 4.996, 6.356], [3.347, 0.142, 9.692], [2.641, 2.682, 10.084], [5.01, 0.576, 12.35], [3.104, 3.962, 6.926], [0.31, 5.458, 11.326], [5.769, 8.618, 11.062], [1.16, 8.678, 9.949], [9.814, 4.212, 11.643], [0.988, 9.528, 11.334], [3.584, 1.274, 12.07], [7.66, 2.709, 10.162], [4.598, 0.019, 7.448], [3.506, 0.895, 5.147], [0.924, 6.164, 6.821], [7.426, 4.479, 6.203], [9.435, 8.549, 8.52], [0.509, 3.458, 14.97], [6.397, 6.998, 14.687], [1.912, 10.171, 6.752], [0.801, 6.593, 8.39], [9.848, 1.529, 6.154], [0.714, 5.939, 12.834], [5.536, 5.53, 11.299], [3.828, 8.836, 5.586], [6.022, 1.064, 11.157], [4.62, 3.964, 6.259], [4.95, 9.462, 12.187], [1.666, 5.052, 10.508], [0.059, 7.65, 9.352], [3.237, 8.404, 8.105], [8.27, 0.744, 12.172], [5.683, 5.27, 12.885], [0.671, 0.786, 15.126], [2.692, 1.209, 10.704], [7.57, 10.186, 7.403], [6.948, 5.155, 10.608], [2.565, 8.672, 6.63], [9.922, 9.292, 11.619], [9.697, 3.078, 6.561], [7.602, 1.221, 10.736], [3.856, 7.056, 13.776], [5.088, 6.167, 14.111], [2.15, 1.126, 6.03], [9.974, 0.565, 7.467], [9.91, 5.659, 6.437], [6.497, 2.114, 6.79], [2.955, 4.264, 9.946], [7.138, 0.727, 6.22], [8.514, 9.602, 12.262], [8.919, 4.444, 6.909], [8.658, 4.427, 8.528], [4.135, 9.626, 8.733], [7.359, 4.123, 9.444], [5.431, 9.11, 9.555], [0.874, 2.197, 15.881], [6.092, 4.233, 8.405], [8.414, 0.281, 9.683], [2.488, 2.455, 6.926], [8.942, 10.105, 8.286], [6.124, 3.7, 6.862], [1.508, 7.546, 6.147], [8.492, 1.073, 5.375], [4.273, 4.668, 10.794], [5.281, 7.1, 11.098], [10.022, 6.658, 10.526], [3.309, 4.565, 8.391], [6.03, 0.002, 5.274], [0.724, 1.404, 5.297], [5.382, 0.894, 13.922], [3.6, 3.188, 21.7], [5.35, 4.305, 21.982], [0.103, 5.715, 21.5], [5.343, 5.676, 23.45], [3.332, 10.275, 17.683], [7.21, 0.782, 19.381], [7.05, 5.996, 19.41], [7.103, 1.722, 23.091], [7.1, 0.465, 21.509], [8.905, 9.88, 19.873], [1.849, 10.926, 23.463], [9.002, 3.372, 18.17], [7.097, 8.439, 21.692], [5.543, 4.477, 19.82], [5.298, 7.025, 19.657], [5.221, 2.334, 16.298], [-0.022, 6.521, 16.134], [3.461, 0.758, 19.484], [0.225, 5.934, 19.443], [5.545, 3.368, 18.073], [3.588, 5.716, 21.5], [9.927, 9.826, 15.511], [8.853, 4.304, 21.984], [8.846, 5.679, 23.452], [9.07, 1.877, 19.563], [7.853, 3.544, 14.677], [8.855, 10.926, 23.461], [5.35, 10.927, 23.464], [5.347, 9.557, 21.992], [3.512, 5.928, 19.366], [3.597, 0.464, 21.508], [8.117, 0.316, 15.621], [0.102, 3.189, 21.702], [3.593, 6.967, 23.085], [1.85, 4.306, 21.988], [0.224, 0.749, 19.3], [0.102, 0.466, 21.504], [0.096, 8.44, 21.695], [5.354, 2.869, 23.511], [1.842, 8.119, 23.515], [8.815, 7.049, 19.654], [10.52, 2.225, 17.306], [5.216, 1.795, 19.253], [3.601, 1.72, 23.091], [9.106, 5.826, 14.91], [1.804, 9.848, 19.844], [0.749, 8.291, 15.257], [1.853, 2.869, 23.518], [5.348, 8.116, 23.513], [6.968, 7.384, 17.848], [7.136, 9.87, 18.052], [7.095, 6.969, 23.08], [7.334, 2.231, 17.877], [7.093, 5.715, 21.496], [5.316, 8.572, 18.175], [8.848, 9.557, 21.988], [0.102, 1.718, 23.092], [1.796, 4.656, 19.848], [2.534, 2.312, 16.064], [8.759, 8.541, 18.311], [7.104, 3.19, 21.697], [8.843, 8.119, 23.512], [7.187, 4.708, 17.653], [1.898, 7.106, 19.649], [1.846, 9.557, 21.988], [3.596, 8.44, 21.701], [5.205, 9.791, 19.812], [3.847, 4.508, 17.854], [1.847, 5.677, 23.462], [8.851, 2.87, 23.518], [0.154, 7.481, 17.95], [0.096, 6.971, 23.085], [8.604, 9.134, 13.8], [10.382, 9.991, 17.629], [8.846, 4.51, 19.829], [1.867, 1.85, 19.342], [1.908, 9.04, 12.526], [7.337, 8.803, 11.462], [5.259, 9.415, 16.152], [1.777, 5.906, 15.578], [4.941, 5.039, 15.302], [1.889, 7.39, 13.705], [8.819, 8.182, 16.269], [4.06, 0.658, 15.885], [6.9, 1.837, 15.121], [3.053, 4.379, 15.949], [7.229, 5.316, 15.635], [7.032, 8.917, 15.249], [10.151, 5.038, 17.6], [1.92, 8.621, 18.107], [3.638, 7.454, 17.804], [9.656, 4.23, 13.655]]}, "run_times": ["melt and quench of 2 cells with the learned potential PET-MAD, 64 runs (164 atoms): 2,241 to 4,167 s each on 4 vCPUs (AMD EPYC, Intel Xeon).", "r²SCAN relaxation, 127 runs (164 atoms): 98 to 1,196 s each on 16 vCPUs (AMD EPYC, Intel Xeon).", "HSE06 single point, 4 runs (164 atoms): 420 to 508 s each on 16 vCPUs (AMD EPYC)."]}